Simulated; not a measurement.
{"formula": "Mg2Ni4Ga3", "space_group": "Cmce", "property": "relaxed structure and formation energy", "method": {"name": "r²SCAN", "program": "dft", "known_error": "On alloys and other crystals with few anions or none in our tests, it missed measured formation enthalpies by 0.05 eV per atom and volumes by 1.5% on average. Its competing phases and elements may have used any of our builds. Put on one zero, their energies agreed within 0.13 meV per atom in nine of ten, but about one magnetic run in fifty ended in another state."}, "notes": ["A learned potential took the relaxation's first steps, and DFT finished it. No distortion of lower symmetry was looked for, except any that an order of spins or orbitals brings, so the crystal may be unstable against one.", "The hull is built from a list of measured and predicted phases of these elements, in the same method. Most of those were relaxed by a learned potential and then loosely by DFT, which in a few left the potential's cell as it was.", "In our tests the cohesive energies of 22 transition metals missed by 0.4 eV per atom on average, and a compound carries its elements' errors in proportion.", "The states at the Fermi level are averaged over about 0.1 eV.", "A label such as Ni1 counts that element's sites, in the structure's order.", "The formation energy is relative to hcp Mg, ferromagnetic fcc Ni and α-Ga.", "Our list of phases has no other structure of this formula, so none was compared."], "structure": {"cell": {"a": 5.181, "b": 14.185, "c": 6.789}, "sites": [["Mg", "8f", 0, 0.0959, 0.4036], ["Ni", "8e", 0.25, 0.4296, 0.25], ["Ni", "8f", 0, 0.1697, 0.0158], ["Ga", "4a", 0, 0, 0], ["Ga", "8e", 0.25, 0.2616, 0.25]], "relaxed_in": "r²SCAN", "before_relaxation": {"source": "a calculated one from the Alexandria database", "space_group": "Cmce", "cell": {"a": 5.269, "b": 14.381, "c": 6.82}, "sites": [["Mg", "8f", 0, 0.0961, 0.4051], ["Ni", "8e", 0.25, 0.4303, 0.25], ["Ni", "8f", 0, 0.1688, 0.018], ["Ga", "4a", 0, 0, 0], ["Ga", "8e", 0.25, 0.262, 0.25]]}}, "values": {"formation_energy_eV_per_atom": -0.309, "energy_above_hull_meV_per_atom": 63, "cohesive_energy_eV_per_atom": 3.7, "band_gap_eV": 0.0, "states_at_fermi_level_per_eV_per_atom": 0.45, "unenhanced_sommerfeld_coefficient_mJ_per_K2_per_mol_of_atoms": 1.07, "density_g_per_cm3": 6.56, "volume_Å3_per_atom": 13.86, "magnetic_order": "none", "dimensions_of_bonding": 3, "is_polar": false, "nearest_neighbours_Å": {"Ni–Ga": 2.36, "Mg–Ni": 2.71}, "neighbours": {"Mg": "7 Ni at 2.71 to 2.89 Å, 5 Ga (2 at 2.88, 2 at 3.00 and 1 at 3.06 Å) and 3 Mg (1 at 3.02 and 2 at 3.33 Å)", "Ni1": "3 Ga (2 at 2.36 and 1 at 2.38 Å), 4 Ni (2 at 2.59 and 2 at 2.63 Å) and 4 Mg (2 at 2.71 and 2 at 2.89 Å)", "Ni2": "5 Ga (1 at 2.41 and 4 at 2.43 Å), 2 Ni at 2.63 Å and 3 Mg (1 at 2.83 and 2 at 2.85 Å)", "Ga1": "6 Ni (4 at 2.36 and 2 at 2.41 Å) and 6 Mg (4 at 3.00 and 2 at 3.06 Å) [icosahedron]", "Ga2": "5 Ni (1 at 2.38 and 4 at 2.43 Å), 2 Ga at 2.59 Å and 2 Mg at 2.88 Å"}, "lowest_mixture_of_other_formulas": [{"formula": "MgNiGa", "space_group": "Cmcm", "share_of_atoms": 0.364, "formation_energy_eV_per_atom": -0.383, "structure_is_from": "our own calculations"}, {"formula": "Ni13Ga9", "space_group": "C2/m", "share_of_atoms": 0.333, "formation_energy_eV_per_atom": -0.376, "structure_is_from": "the Materials Project"}, {"formula": "Mg4Ni5Ga3", "space_group": "Amm2", "share_of_atoms": 0.303, "formation_energy_eV_per_atom": -0.355, "structure_is_from": "our own calculations"}], "energy_above_that_mixture_meV_per_atom": 63}, "notes_on_the_results": {"notes": ["No lower state came from starting with parallel spins."]}, "run_times": {"relaxation_and_ground_state": ["The learned potential PET-OMat, first guess at the structure, which DFT may not use (18 atoms): 6 s on 4 vCPUs (AMD EPYC).", "r²SCAN single point, 2 runs (18 atoms): 35 s (144 k-points, light settings) and 52 s (48 k-points, spin-polarised) on 4 vCPUs (Intel Xeon).", "r²SCAN single point, 3 runs (18 atoms): from 9 s (360 k-points) to 15 s (144 k-points, spin-polarised, light settings) on 16 vCPUs, summing to 35 s.", "r²SCAN relaxation (18 atoms, 160 k-points, 7 steps): 24 s on 16 vCPUs (Intel Xeon).", "r²SCAN single point with band energies (18 atoms, 200 k-points, bands at 190 k-points): 41 s on 16 vCPUs (Intel Xeon).", "Together these used 33 vCPU-minutes."]}}